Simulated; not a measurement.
{"formula": "C14H12O8S4", "space_group": "P-1", "property": "electric field gradients and quadrupole couplings", "method": {"name": "r²SCAN+rVV10", "program": "dft", "known_error": "In our tests on 74 crystals, 83 quadrupole couplings of various elements lay typically 10% from the measured ones, and within 25% four times in five, though small ones can be far off."}, "notes": ["The gradients are for atoms at rest. Vzz is the tensor's principal value of largest size. A coupling is the size of eQVzz/h, for the isotope's tabulated quadrupole moment Q (Stone, IAEA, INDC(NDS)-0833, 2021). A site's number counts its element's sites in the structure's order.", "Our tests had no ²H. Where water or a CH₃, NH₃ or NH₄ group turns, a measured coupling is an average, and can be far smaller."], "caution": "Some of these results are doubtful; see the notes after them.", "structure": {"cell": {"a": 6.841, "b": 7.686, "c": 8.342, "alpha": 103.81, "beta": 98.08, "gamma": 99.48}, "sites": [["C", "2i", 0.0677, 0.2902, 0.0415], ["C", "2i", 0.11, 0.2824, 0.3464], ["C", "2i", 0.138, 0.8253, 0.0186], ["C", "2i", 0.1634, 0.7526, 0.5157], ["C", "2i", 0.1789, 0.3253, 0.1975], ["C", "2i", 0.4238, 0.905, 0.2358], ["C", "2i", 0.4215, 0.4543, 0.0245], ["H", "2i", 0.0784, 0.672, 0.3929], ["H", "2i", 0.1629, 0.8974, 0.5295], ["H", "2i", 0.3166, 0.7295, 0.5332], ["H", "2i", 0.4028, 0.0372, 0.3065], ["H", "2i", 0.4924, 0.8336, 0.3194], ["H", "2i", 0.4859, 0.0773, 0.8588], ["O", "2i", 0.0763, 0.693, 0.6459], ["O", "2i", 0.2106, 0.941, 0.956], ["O", "2i", 0.2172, 0.2364, 0.4513], ["O", "2i", 0.2274, 0.7905, 0.1575], ["S", "2i", 0.1885, 0.3562, 0.8894], ["S", "2i", 0.4331, 0.4258, 0.2284]], "relaxed_in": "r²SCAN+rVV10", "starting_structure": "a measured one from the Crystallography Open Database"}, "values": {"sites": {"C1": {"Vzz_1e21_V_per_m2": -1.63, "asymmetry": 0.37}, "C2": {"Vzz_1e21_V_per_m2": 2.81, "asymmetry": 0.93}, "C3": {"Vzz_1e21_V_per_m2": -2.72, "asymmetry": 0.97}, "C4": {"Vzz_1e21_V_per_m2": 5.11, "asymmetry": 0.04}, "C5": {"Vzz_1e21_V_per_m2": -1.53, "asymmetry": 0.64}, "C6": {"Vzz_1e21_V_per_m2": 5.44, "asymmetry": 0.07}, "C7": {"Vzz_1e21_V_per_m2": 2.64, "asymmetry": 0.37}, "H1": {"Vzz_1e21_V_per_m2": 2.76, "asymmetry": 0.08, "isotope": "2H", "quadrupole_coupling_size_MHz": 0.191, "highest_NQR_line_MHz": 0.147}, "H2": {"Vzz_1e21_V_per_m2": 2.68, "asymmetry": 0.1, "isotope": "2H", "quadrupole_coupling_size_MHz": 0.185, "highest_NQR_line_MHz": 0.143}, "H3": {"Vzz_1e21_V_per_m2": 2.77, "asymmetry": 0.09, "isotope": "2H", "quadrupole_coupling_size_MHz": 0.191, "highest_NQR_line_MHz": 0.148}, "H4": {"Vzz_1e21_V_per_m2": 2.68, "asymmetry": 0.1, "isotope": "2H", "quadrupole_coupling_size_MHz": 0.185, "highest_NQR_line_MHz": 0.144}, "H5": {"Vzz_1e21_V_per_m2": 2.74, "asymmetry": 0.09, "isotope": "2H", "quadrupole_coupling_size_MHz": 0.189, "highest_NQR_line_MHz": 0.146}, "H6": {"Vzz_1e21_V_per_m2": 2.67, "asymmetry": 0.1, "isotope": "2H", "quadrupole_coupling_size_MHz": 0.185, "highest_NQR_line_MHz": 0.143}, "O1": {"Vzz_1e21_V_per_m2": 15.7, "asymmetry": 0.42, "Vzz_axis": "at 33° to its shortest bond (to C)", "isotope": "17O", "quadrupole_coupling_size_MHz": 9.71, "highest_NQR_line_MHz": 2.82}, "O2": {"Vzz_1e21_V_per_m2": -14.4, "asymmetry": 0.06, "Vzz_axis": "at 90° to its shortest bond (to C)", "isotope": "17O", "quadrupole_coupling_size_MHz": 8.93, "highest_NQR_line_MHz": 2.68}, "O3": {"Vzz_1e21_V_per_m2": -14.7, "asymmetry": 0.03, "Vzz_axis": "at 89° to its shortest bond (to C)", "isotope": "17O", "quadrupole_coupling_size_MHz": 9.1, "highest_NQR_line_MHz": 2.73}, "O4": {"Vzz_1e21_V_per_m2": 15.2, "asymmetry": 0.38, "Vzz_axis": "at 33° to its shortest bond (to C)", "isotope": "17O", "quadrupole_coupling_size_MHz": 9.42, "highest_NQR_line_MHz": 2.75}, "S1": {"Vzz_1e21_V_per_m2": -20.9, "asymmetry": 0.96, "isotope": "33S", "quadrupole_coupling_size_MHz": 35.0, "highest_NQR_line_MHz": 20.0}, "S2": {"Vzz_1e21_V_per_m2": -21.3, "asymmetry": 0.93, "isotope": "33S", "quadrupole_coupling_size_MHz": 35.7, "highest_NQR_line_MHz": 20.3}}}, "ground_state": {"method": "r²SCAN+rVV10", "program": "dft", "energy_above_hull_meV_per_atom": 278, "magnetic_order": "none"}, "notes_on_the_results": {"notes": ["By Löwdin's projections, O1's p orbital along the axis of Vzz holds 1.27 electrons, and the two across it 1.70 each on average; O3's p orbital along the axis of Vzz holds 1.81 electrons, and the two across it 1.47 each on average; O4's p orbital along the axis of Vzz holds 1.28 electrons, and the two across it 1.71 each on average. These counts move charge from anions to cations, so they compare only between sites with like neighbours, and to about 0.03 electron. In our tests such counts followed large changes of a gradient, but not always those of about 10%.", "Where the asymmetry is near 1, Vzz's sign and axis say little.", "The remaining notes are on the crystal's structure and ground state.", "Its volume ends 5% smaller than in the measured structure from which it began. The calculation leaves out thermal and zero-point expansion.", "In our tests on crystals of molecules, so narrow a gap in r²SCAN+rVV10 was typically 25 to 40% narrower than HSE06's, which may itself be too narrow."]}, "run_times": {"this_property": ["r²SCAN+rVV10 single point with electric field gradients (38 atoms, 120 k-points): 19 s on 16 vCPUs (Intel Xeon).", "r²SCAN+rVV10 single point (38 atoms, 120 k-points): 27 s on 16 vCPUs (AMD EPYC).", "Together these used 12 vCPU-minutes."]}}